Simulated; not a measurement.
{"formula": "ScPt", "space_group": "Pm-3m", "property": "relaxed structure and ground state", "method": {"name": "vdW-DF3-opt2", "program": "VASP 6.6.1", "in_general": "The crystal is relaxed with density functional theory in VASP, a plane-wave PAW code, using vdW-DF3-opt2, a nonlocal van der Waals functional, with spin. DFT starts from a learned potential's guess (PET-MAD or PET-OMat) where that lies near the starting structure, and from the starting structure too where the guess goes far. A few collinear magnetic orders are tried wherever a moment survives, and the relaxation keeps the starting symmetry unless such an order lowers it. All this is at 0 K, for perfectly ordered crystals, without zero-point energy, spin–orbit coupling or a Hubbard U. VASP gives the energies, forces and stresses, and our own optimiser moves the atoms and the cell, with the stress corrected for the finite cutoff."}, "values": {"volume_Å3_per_atom": 17.57, "density_g_per_cm3": 11.35, "formation_energy_eV_per_atom": -1.257, "band_gap_eV": 0.0, "magnetic_order": "none"}, "structure": {"cell": {"a": 3.275}, "sites": [["Sc", "1a", 0, 0, 0], ["Pt", "1b", 0.5, 0.5, 0.5]], "relaxed_in": "vdW-DF3-opt2", "starting_structure": "a measured one from the Crystallography Open Database", "before_relaxation": {"space_group": "Pm-3m", "cell": {"a": 3.268}, "sites": [["Sc", "1a", 0, 0, 0], ["Pt", "1b", 0.5, 0.5, 0.5]]}}, "measured": ["Measured at an unlisted temperature: a = 3.268 Å (Physical Review, Section A 137, 119, 1965; COD 1523662). The relaxed volume is 0.6% larger."], "notes_on_the_results": {"notes": ["Relaxed ScPt: space group Pm-3m, 2 atoms in the primitive cell, 17.57 Å³ per atom, 11.35 g/cm³", "Neighbours: Sc has 8 Pt at 2.84 Å and 6 Sc at 3.28 Å. Pt has 8 Sc at 2.84 Å and 6 Pt at 3.28 Å.", "Formation energy: −1.257 eV per atom, from hcp Sc (space group P6_3/mmc) and fcc Pt (space group Fm-3m).", "Magnetism: no moments. No lower state came from starting with parallel spins.", "Band gap (vdW-DF3-opt2): none, so it is a metal. The density of states at the Fermi level, averaged over about 0.1 eV, is 0.64 per eV per atom."]}, "run_times": {"this_calculation": ["VASP, vdW-DF3-opt2 single point, 3 runs (2 atoms, light settings): from 10 s (1,024 k-points) to 22 s (1,024 k-points, spin-polarised) on 16 vCPUs, summing to 54 s.", "The learned potential PET-OMat, finite-difference Hessian to precondition DFT's relaxation, 2 runs (2 atoms): 14 to 17 s each on 4 vCPUs (AMD EPYC).", "VASP, vdW-DF3-opt2 relaxation, 2 runs (2 atoms): 22 s (1,372 k-points, 2 steps) and 69 s (3,456 k-points, 3 steps) on 16 vCPUs.", "VASP, vdW-DF3-opt2 single point with band energies (2 atoms, 1,372 k-points, bands at 140 k-points): 18 s on 16 vCPUs (Intel Xeon).", "Together these used 46 vCPU-minutes."]}}